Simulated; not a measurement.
{"formula": "LaNiRh", "space_group": "Imma", "property": "electric field gradients and quadrupole couplings", "method": {"name": "r²SCAN", "program": "our DFT code", "known_error": "In our tests on 74 crystals, 83 quadrupole couplings of various elements lay typically 10% from the measured ones, and within 25% four times in five, though small ones can be far off."}, "notes": ["The gradients are for atoms at rest. Vzz is the tensor's principal value of largest size. A coupling is the size of eQVzz/h, for the isotope's tabulated quadrupole moment Q (Stone, IAEA, INDC(NDS)-0833, 2021).", "The gradient at Ni is less sure than the known error says. In our repeats of gradients over 0.3 × 10²¹ V/m² that passed our other checks, our DFT code's and VASP's sizes differed by over a quarter at 17 of 48 sites of Ni and 12 of 44 of Ir, against 4% of all others."], "caution": "Some of these results are doubtful; see the notes after them.", "structure": {"cell": {"a": 5.094, "b": 5.519, "c": 7.428}, "sites": [["La", "4e", 0, 0.25, 0.6188], ["Ni", "4c", 0.25, 0.25, 0.25], ["Rh", "4a", 0, 0, 0]], "relaxed_in": "r²SCAN", "starting_structure": "a calculated one from the Alexandria database"}, "values": {"sites": {"La": {"Vzz_1e21_V_per_m2": -1.48, "asymmetry": 0.3, "Vzz_axis": "along b", "isotope": "139La", "quadrupole_coupling_size_MHz": 7.38, "highest_NQR_line_MHz": 1.57}, "Ni": {"Vzz_1e21_V_per_m2": -3.16, "asymmetry": 0.84, "isotope": "61Ni", "quadrupole_coupling_size_MHz": 12.4, "highest_NQR_line_MHz": 6.89}, "Rh": {"Vzz_1e21_V_per_m2": -11.6, "asymmetry": 0.37}}}, "ground_state": {"method": "r²SCAN", "program": "our DFT code", "energy_above_hull_meV_per_atom": 26, "magnetic_order": "none"}, "notes_on_the_results": {"notes": ["At Ni and Rh, a coarser mesh of k-points may change the gradient by up to a quarter, or by 0.04 × 10²¹ V/m² where it is small.", "Where the asymmetry is near 1, Vzz's sign and axis say little."]}, "run_times": {"this_property": ["Our DFT code, r²SCAN single point with electric field gradients (6 atoms, 3,888 k-points): 24 s on 16 vCPUs (AMD EPYC).", "Our DFT code, r²SCAN single point with electric field gradients (6 atoms, 1,728 k-points): 40 s on 4 vCPUs (AMD EPYC).", "Together these used 9.1 vCPU-minutes."]}}